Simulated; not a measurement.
{"formula": "Ca5NpN5", "space_group": "C2/m", "property": "relaxed structure and formation energy", "method": {"name": "r²SCAN", "program": "dft", "known_error": "On compounds of Pa to Cm in our tests, with or without rVV10, it missed over 50 measured formation enthalpies by 0.07 to 0.08 eV per atom and 147 volumes by 2.2% on average."}, "notes": ["A learned potential took the relaxation's first steps, and DFT finished it. No distortion of lower symmetry was looked for, except any that an order of spins or orbitals brings, so the crystal may be unstable against one.", "The values with spin–orbit coupling rest on a further run, with no atom moved and the spins started along c. All the others leave it out. With Pa to Cm we haven't tested the coupling's effect on the formation energy against measurement, and it can differ much between functionals and between programs.", "The hull is built from a list of measured and predicted phases of these elements, in the same method. Most of those were relaxed by a learned potential and then loosely by DFT, which in a few left the potential's cell as it was.", "In our tests the cohesive energies of Th to Cm missed by up to 1 eV per atom.", "A label such as Ca1 counts that element's sites, in the structure's order.", "The formation energy is relative to fcc Ca, α-Np and N₂ molecules.", "Our list of phases has no other structure of this formula, so none was compared.", "A partly filled 5f shell has several states in r²SCAN, and a calculation can end in one that is up to 0.1 eV per atom above the lowest, with another gap and another ranking of the magnetic orders.", "The moments on neptunium are the spins alone, without the orbital moment, which opposes the spin and is usually as large or larger. The real moments on neptunium, and their order, may be quite different, or they may vanish.", "Neptunium has no stable isotope, so this crystal is radioactive.", "With spin–orbit coupling a gap in r²SCAN is usually too narrow, so it needn't be nearer the real one than the gap without.", "r²SCAN can choose the wrong magnetic order, or give one to a crystal that really has none."], "structure": {"cell": {"a": 11.051, "b": 4.901, "c": 6.895, "beta": 108.8}, "sites": [["Ca", "2a", 0, 0, 0], ["Ca", "4i", 0.319, 0, 0.1767], ["Ca", "4i", 0.3298, 0, 0.6542], ["Np", "2c", 0, 0, 0.5], ["N", "2d", 0, 0.5, 0.5], ["N", "4i", 0.1411, 0, 0.3495], ["N", "4i", 0.1505, 0, 0.8005]], "relaxed_in": "r²SCAN", "before_relaxation": {"source": "a calculated one from the Alexandria database", "space_group": "C2/m", "cell": {"a": 11.121, "b": 4.923, "c": 6.939, "beta": 108.77}, "sites": [["Ca", "2a", 0, 0, 0], ["Ca", "4i", 0.3199, 0, 0.177], ["Ca", "4i", 0.3295, 0, 0.6535], ["Np", "2c", 0, 0, 0.5], ["N", "2d", 0, 0.5, 0.5], ["N", "4i", 0.1408, 0, 0.349], ["N", "4i", 0.1495, 0, 0.7988]]}}, "values": {"formation_energy_eV_per_atom": -1.265, "energy_above_hull_meV_per_atom": 11, "cohesive_energy_eV_per_atom": 4.79, "band_gap_eV": 1.27, "gap_is_direct": false, "least_direct_gap_eV": 1.31, "density_g_per_cm3": 4.77, "volume_Å3_per_atom": 16.07, "magnetic_order": "antiferromagnetic", "kind_of_order_is_decided_in_this_method": true, "net_moment_μB_per_formula_unit": 0.0, "formation_energy_with_spin_orbit_eV_per_atom": -1.281, "band_gap_with_spin_orbit_eV": 0.59, "dimensions_of_bonding": 3, "is_polar": false, "nearest_neighbours_Å": {"Np–N": 2.13, "Ca–N": 2.41}, "neighbours": {"Ca1": "4 N (2 at 2.41 and 2 at 2.48 Å) [CaN₄ square, angles 77 to 103°]", "Ca2": "5 N (3 at 2.47, 1 at 2.61 and 1 at 2.66 Å) [CaN₅ square pyramid]", "Ca3": "5 N (2 at 2.44, 2 at 2.47 and 1 at 2.50 Å) [distorted CaN₅ square pyramid]", "Np": "6 N (2 at 2.13, 2 at 2.20 and 2 at 2.45 Å) [NpN₆ octahedron, uneven bonds]", "N1": "4 Ca (2 at 2.44 and 2 at 2.47 Å) and 2 Np at 2.45 Å", "N2 and N3": "1 Np at 2.13 to 2.20 Å and 5 Ca at 2.41 to 2.66 Å"}, "shortest_distances_of_other_pairs_Å": {"Ca–Ca": 3.26, "Ca–Np": 3.45}, "lowest_mixture_of_other_formulas": [{"formula": "Ca3NpN4", "space_group": "P2/c", "share_of_atoms": 0.727, "formation_energy_eV_per_atom": -1.419, "structure_is_from": "Alexandria"}, {"formula": "Ca2N", "space_group": "R-3m", "share_of_atoms": 0.273, "formation_energy_eV_per_atom": -0.897, "structure_is_from": "the Materials Project"}], "energy_above_that_mixture_meV_per_atom": 11}, "notes_on_the_results": {"notes": ["Through its 4 N, Ca1 shares edges with 2 Ca and 2 Np, and corners with 12 Ca (Ca–N–Ca 92 to 171°). Through its 5 N, Ca2 shares edges with 6 Ca and 2 Np, and corners with 7 Ca (Ca–N–Ca 90 to 180°) and 2 Np. Through its 5 N, Ca3 shares edges with 5 Ca and 3 Np, and corners with 9 Ca (Ca–N–Ca 90 to 180°). Through its 6 N, Np shares edges with 12 Ca, and corners with 4 Ca and 2 Np (Np–N–Np 180°).", "Its gap is called direct or indirect in the zone of the magnetic cell, which is twice as large as the crystal's primitive cell and folds its bands. r²SCAN puts the filled 5f levels of neptunium too high and the empty ones too low, so the real gap may be much wider than r²SCAN's."]}, "run_times": {"relaxation_and_ground_state": ["The learned potential PET-OMat, first guess at the structure, which DFT may not use (11 atoms): 8 s on 4 vCPUs (Intel Xeon).", "r²SCAN single point, 6 runs (11 atoms): from 15 s (120 k-points, light settings) to 2.1 min (120 k-points, spin-polarised, light settings) on 4 vCPUs (Intel Xeon), summing to 6.3 min.", "r²SCAN single point, 16 runs (spin-polarised): from 13 s (22 atoms, 60 k-points, light settings) to 9.4 min (22 atoms, 120 k-points) on 16 vCPUs, summing to 32 min.", "r²SCAN relaxation, 3 runs (spin-polarised): from 69 s (11 atoms, 120 k-points, 7 steps) to 7.5 min (22 atoms, 36 k-points, 5 steps) on 16 vCPUs (Intel Xeon), summing to 11 min.", "r²SCAN single point with band energies, 3 runs (22 atoms, spin-polarised): from 43 s (24 k-points, bands at 12 k-points) to 3.3 min (120 k-points, bands at 113 k-points) on 16 vCPUs (Intel Xeon), summing to 6.8 min.", "r²SCAN+SOC single point with band energies, 2 runs (22 atoms, 24 k-points): 4.7 min (bands at 12 k-points) and 28 min (with a search for the band edges over many further k-points) on 16 vCPUs (Intel Xeon).", "Together these used 22 vCPU-hours."]}}